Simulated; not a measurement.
{"formula": "Ba2ZnSbO6", "space_group": "R-3m", "property": "magnetic ordering temperature, exchange couplings and magnons", "method": {"name": "r²SCAN linear response, with a classical Monte Carlo", "program": "The DFT code and UppASD 6.0.2", "known_error": "Our tests had too few crystals with such spins to give its error."}, "notes": ["These values belong to the calculated collinear order, which may well not be the real one, and another order would have others.", "The spins are turned slightly, with all the electrons free to relax, and the energy is mapped on E = −Σ J e·e over pairs of unit vectors, so a positive J favours parallel spins.", "The response is on a k-mesh of 64 points, with 412 empty bands and a smearing of 0.05 eV.", "The Curie–Weiss temperature is much rougher than an ordering temperature, and can have the wrong sign where couplings compete.", "An element's sites are numbered as they come in the structure.", "The values leave out spin–orbit coupling.", "The remaining notes are on the crystal's structure and ground state.", "By the formula's charges, its anions' p bands have holes, which r²SCAN tends to spread too far. A real crystal would probably trap those, on single anions or between two, and so have a wider gap.", "r²SCAN can choose the wrong magnetic order, or give one to a crystal that really has none."], "caution": "Some of these results are doubtful; see the notes after them.", "values": {"neel_temperature_K": null}, "structure": {"cell": {"a": 5.829, "c": 29.411}, "sites": [["Ba", "6c", 0, 0, 0.1258], ["Ba", "6c", 0, 0, 0.291], ["Zn", "3a", 0, 0, 0], ["Zn", "3b", 0, 0, 0.5], ["Sb", "6c", 0, 0, 0.4091], ["O", "18h", 0.1509, 0.8491, 0.4558], ["O", "18h", 0.1645, 0.8355, 0.6249]], "relaxed_in": "r²SCAN", "starting_structure": "a calculated one from the Alexandria database"}, "ground_state": {"method": "r²SCAN", "program": "dft", "energy_above_hull_meV_per_atom": 80, "magnetic_order": "antiferromagnetic"}, "notes_on_the_results": {"notes": ["None of the figures below is given as a value, since its spins lie on molecules or small clusters, whose atoms turn together, and the model takes each atom for a spin of its own.", "In this calculation it is an insulator, with a gap of 0.29 eV. That is judged on a k-mesh, between whose points so narrow a gap may close. Its spins are Zn2 0.23 and O1 0.28 μB, as the DFT code shares out the whole cell's spin among its atoms, which gives them much of what they induce around them.", "The chief couplings in meV, each with the first atom's number of such neighbours and how their spins lie: Zn2–O1 +54.3 (6 at 2.00 Å, parallel), −0.45 (12 at 4.76 Å, 67% opposed); O1–O1 +8.3 (2 at 2.64 Å, parallel), +1.0 (0.667 at 3.01 Å, parallel), −0.7 (1.33 at 3.01 Å, parallel), +2.2 (1.33 at 3.19 Å, opposed), +1.4 (0.667 at 3.19 Å, parallel), +18.4 (1 at 4.01 Å, parallel), +0.07 (2 at 8.70 Å, 33% opposed).", "All of one atom's couplings add up to: Zn2 +330, O1 +89.0 meV. In such a sum each counts as positive where it favours this order. The model fades them out between 7 and 14 Å, and each sum is of the faded ones, though the chief couplings are given whole. In the model, parallel spins lie 0.89 meV per spin above this order, with the structure held.", "Cooled in UppASD, the model ends in a spiral or canted state, 0.09 meV per spin below this order. That gain is 0.2% of the cooled state's energy. In that state the O1–O1 pairs at 3.19 Å that are parallel in this order have a mean cosine of −0.31, and the O1–O1 pairs at 3.19 Å that are opposed in this order have a mean cosine of −0.58.", "In a classical Monte Carlo (UppASD) it is disordered even at a twenty-fifth of the 595 K of mean field, so no ordering temperature or magnons are given. Its couplings of over a twentieth of the strongest join the spins only into small groups. The Curie–Weiss temperature is +432 K for these classical spins.", "With the same couplings, quantum spins that all had one S would have mean-field and Curie–Weiss temperatures (S + 1)/S times as large as these classical ones. But the model's moments differ in size, and if the real spins do too, no such factor holds.", "The remaining notes are on the crystal's structure and ground state.", "The ground state's band edges weren't searched for again with spin–orbit coupling, so its gap with that may be too wide."]}, "run_times": {"this_property": ["r²SCAN single point (40 atoms, 36 k-points, spin-polarised, light settings): 11 s on 16 vCPUs (AMD EPYC).", "r²SCAN single point with exchange couplings (40 atoms, 64 k-points, spin-polarised): 41 min on 16 vCPUs (AMD EPYC).", "UppASD, classical Heisenberg Monte Carlo temperature scan with the model's ground state and spin waves (14 spins and 2,010 couplings per cell, supercells of some thousands of spins): 36 s on 16 vCPUs (Intel Xeon).", "Together these used 11 vCPU-hours."]}}